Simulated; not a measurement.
{"formula": "Mg2Zn4Ga5", "space_group": "Immm", "property": "optical response and colour of a metal", "method": {"name": "r²SCAN", "program": "dft", "known_error": "In our tests on 21 metals, its reflectance near 633 nm missed the measured one by 4 percentage points in the median, but by 19 to 28 in copper, TiN and AuAl₂, and in an earlier test by 38 in VN."}, "notes": ["The spectrum is that of independent particles, without local fields or spin–orbit coupling. The free electrons' damping isn't calculated, but taken as 0.1 eV. The transitions between bands are smeared by 0.1 eV, and their lifetimes, which would smooth peaks and dips, are left out.", "A reflectance is a flat surface's at normal incidence, and the colour is that of its mirror reflection in daylight. They and ε are means over polarisations. The film is free-standing and has that mean ε, and the sunlight is AM1.5G. The sphere is far smaller than the wavelength, and a value for a range is a mean over photon energy.", "The lowest plasmon is taken as the first energy at which ε₁ rises through zero with an ε₂ under 2, or under 5 if that zero is sharp. The strongest peak of energy loss can lie far higher. Over 8 eV ε₁ often grazes zero, so the plasmon can be many eV wide, and another zero could have counted. Its energy hasn't been tested against measurement."], "values": {"unscreened_plasma_energy_of_free_electrons_eV": 7.55, "least_unscreened_plasma_energy_over_polarisations_eV": 6.57, "polarisation_of_plasmon_and_onset": "along c", "lowest_plasmon_eV": 13.26, "interband_onset_eV": null, "reflectance_percent": {"450 nm": 84, "550 nm": 83, "633 nm": 84, "650 nm": 84}, "permittivity_at_633_nm": {"ε1": -37, "ε2": 28}, "interband_ε2": {"0.5 eV": 194, "0.75 eV": 133, "1 eV": 72, "1.25 eV": 58, "1.5 eV": 45, "2 eV": 26, "3 eV": 9.2, "5 eV": 1.7}, "plasmonic_quality_−ε1/ε2_at_633_nm": 1.3, "colour_CIELAB": {"L*": 93, "a*": 1, "b*": -1, "C*": 1}, "sunlight_absorbed_by_an_opaque_piece_percent": 15, "daylight_through_a_10_nm_film_percent": 11, "width_of_hyperbolic_range_eV": 0.0, "absorption_of_a_small_sphere_in_water_um2_per_um3": {"400 to 700 nm": 5.0, "700 to 1350 nm": 1.3}, "mean_interband_ε2_from_800_to_2500_nm": 93}, "structure": {"cell": {"a": 5.067, "b": 7.812, "c": 9.568}, "sites": [["Mg", "4i", 0, 0, 0.1634], ["Zn", "8l", 0, 0.3315, 0.2573], ["Ga", "2b", 0, 0.5, 0.5], ["Ga", "8n", 0.2506, 0.3265, 0]], "relaxed_in": "r²SCAN", "starting_structure": "a calculated one from the Alexandria database"}, "ground_state": {"method": "r²SCAN", "program": "dft", "energy_above_hull_meV_per_atom": 121, "magnetic_order": "none"}, "notes_on_the_results": {"notes": ["The free electrons' plasma energy is 7.55 eV (7.2 along a, 6.6 along b and 8.7 along c). The plasmon is given for light polarised along c, where the crystal conducts best. With the transitions between bands, the lowest plasmon lies at 13.26 eV, where that polarisation's ε₁ rises through zero and ε₂, with the free electrons' part, is 0.28.", "For light polarised along c, the ε₂ of the transitions between bands is already over 1 at 0.3 eV, the lowest energy that is looked at, so no onset is given. A clear window, in which it stays under 1 just above the plasmon, is looked for only where the plasmon lies under 5 eV.", "At 633 nm, depending on the polarisation, it reflects 84% along a, 80% along b and 88% along c, a contrast of 8 points.", "The absorption of a small sphere of it in water has no strong, clear peak between 0.5 and 5 eV, but rises to 53 μm² per μm³ by 5 eV. The sphere's plasmon needs ε₁ near −3.5 and a small ε₂."]}, "run_times": {"this_property": ["r²SCAN single point with independent-particle optics (11 atoms, 360 k-points, 126 bands, k·p interpolation between the k-points): 2.7 min on 4 vCPUs (AMD EPYC)."]}}